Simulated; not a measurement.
{"formula": "Sc2CoNiAl", "space_group": "Imm2", "property": "Bader charges", "method": {"name": "r²SCAN, with Bader's analysis of the density", "program": "our DFT code", "known_error": "In our tests on over 100 crystals, our DFT code's and VASP's mean charges of an element differed by 0.01 e in the median, and by about 0.3 e at most, in perchlorates, where our DFT code's match a calculation with all the electrons."}, "notes": ["A Bader charge is not an oxidation state: in a salt it's usually smaller, and in an alloy it also counts how the atoms share the space.", "Our own script averages the atoms' charges, and gives any maximum of the density on a bond between two like atoms of a non-metal or metalloid to those atoms.", "Electrons between the atoms, as in an electride, count as an atom's unless the density has a maximum there.", "The remaining notes are on the crystal's structure and ground state.", "r²SCAN puts the magnetic metals Cr, Fe and Co too low in energy beside many of their compounds, so one that has been made can seem unstable, most of all where that element is among its competing phases."], "structure": {"cell": {"a": 4.01, "b": 7.58, "c": 5.202}, "sites": [["Sc", "4d", 0, 0.2966, 0], ["Co", "2a", 0, 0, 0.2767], ["Ni", "2a", 0, 0, 0.7339], ["Al", "2b", 0, 0.5, 0.5076]], "relaxed_in": "r²SCAN", "starting_structure": "a calculated one from the Open Quantum Materials Database"}, "values": {"mean_charges_e": {"Sc": 1.49, "Co": -1.99, "Ni": -1.86, "Al": 0.88}, "mean_basin_volumes_Å3": {"Sc": 11.3, "Co": 22.4, "Ni": 21.6, "Al": 12.5}}, "ground_state": {"method": "r²SCAN", "program": "our DFT code", "energy_above_hull_meV_per_atom": 32, "magnetic_order": "none"}, "run_times": {"this_property": ["Our DFT code, r²SCAN single point with Bader charges (5 atoms, 1,152 k-points): 24 s on 4 vCPUs (AMD EPYC)."]}}